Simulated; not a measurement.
{"formula": "BaZn2(PO4)2", "space_group": "P2_1/c", "property": "relaxed structure and formation energy", "method": {"name": "r²SCAN", "program": "dft", "known_error": "On oxides and halides in our tests, it missed measured formation enthalpies by 0.07 eV per atom and volumes by 1% on average. Its competing phases and elements may have used one too. Put on one zero, their energies agreed within 0.13 meV per atom in nine of ten, but about one magnetic run in fifty ended in another state."}, "notes": ["A learned potential took the relaxation's first steps, and DFT finished it. No distortion of lower symmetry was looked for, except any that an order of spins or orbitals brings, so the crystal may be unstable against one.", "The hull is built from a list of measured and predicted phases of these elements, in the same method. Most of those were relaxed by a learned potential and then loosely by DFT, which in a few left the potential's cell as it was.", "A label such as Zn1 counts that element's sites, in the structure's order.", "The formation energy is relative to bcc Ba, hcp Zn, black P (measured enthalpies usually start from red P or else from white P, which lies higher) and O₂ molecules.", "Our list of phases has no other structure of this formula, so none was compared.", "The gap in r²SCAN is typically 20 to 30% too narrow, by our tests."], "values": {"formation_energy_eV_per_atom": -2.508, "energy_above_hull_meV_per_atom": 0, "cohesive_energy_eV_per_atom": 5.16, "band_gap_eV": 4.81, "gap_is_direct": true, "least_direct_gap_eV": 4.81, "density_g_per_cm3": 3.96, "volume_Å3_per_atom": 14.76, "magnetic_order": "none", "dimensions_of_bonding": 3, "is_polar": false, "nearest_neighbours_Å": {"P–O": 1.53, "Zn–O": 1.91, "Ba–O": 2.71}, "neighbours": {"Ba": "8 O (7 at 2.71 to 2.84 and 1 at 3.29 Å) [1 more O at 3.47 Å]", "Zn1 and Zn2": "4 O at 1.91 to 1.98 Å [ZnO₄ tetrahedron, angles 96 to 123°]", "P1 and P2": "4 O at 1.53 to 1.55 Å", "O1, O3, O4, O6, O7 and O8": "1 P at 1.53 to 1.55 Å, 1 Zn at 1.91 to 1.98 Å (P–O–Zn 118 to 132°) and 1 Ba at 2.71 to 2.84 Å", "O2": "1 P at 1.55 Å, 1 Zn at 1.96 Å (P–O–Zn 128°) and 2 Ba at 2.75 and 3.29 Å", "O5": "1 P at 1.53 Å and 1 Zn at 1.91 Å (P–O–Zn 134°)"}, "shortest_distances_of_other_pairs_Å": {"Ba–P": 3.44, "Ba–Zn": 3.59, "Zn–Zn": 3.97}, "lowest_mixture_of_other_formulas": [{"formula": "BaZnP2O7", "space_group": "P-1", "share_of_atoms": 0.846, "formation_energy_eV_per_atom": -2.625, "structure_is_from": "the Materials Project"}, {"formula": "ZnO", "space_group": "P6_3mc", "share_of_atoms": 0.154, "formation_energy_eV_per_atom": -1.636, "structure_is_from": "the Materials Project"}], "energy_above_that_mixture_meV_per_atom": -35}, "measured": ["Measured at an unlisted temperature: a = 8.598 Å, b = 9.761 Å, c = 9.159 Å and β = 91.38° (Schmidt and Kniep, Zeitschrift für Kristallographie 196, 312, 1991; COD 8104456). The relaxed volume is 0.1% smaller. In the measured cell, the relaxed fractional coordinates put every atom within 0.03 Å of its measured place.", "Measured: volume 14.78 Å³/atom (diffraction)."], "structure": {"cell": {"a": 8.594, "b": 9.773, "c": 9.141, "beta": 91.41}, "sites": [["Ba", "4e", 0.2466, 0.0843, 0.1041], ["Zn", "4e", 0.085, 0.6814, 0.0586], ["Zn", "4e", 0.4271, 0.0745, 0.7102], ["P", "4e", 0.0578, 0.0888, 0.742], ["P", "4e", 0.4528, 0.7029, 0.0734], ["O", "4e", 0.0058, 0.0513, 0.3076], ["O", "4e", 0.045, 0.6328, 0.6294], ["O", "4e", 0.0521, 0.1921, 0.6159], ["O", "4e", 0.226, 0.0799, 0.8042], ["O", "4e", 0.297, 0.6528, 0.0096], ["O", "4e", 0.4216, 0.1933, 0.5443], ["O", "4e", 0.4446, 0.6462, 0.6237], ["O", "4e", 0.4947, 0.1111, 0.2962]], "relaxed_in": "r²SCAN", "before_relaxation": {"source": "a measured one from the Crystallography Open Database", "space_group": "P2_1/c", "cell": {"a": 8.598, "b": 9.761, "c": 9.159, "beta": 91.38}, "sites": [["Ba", "4e", 0.2468, 0.0841, 0.1031], ["Zn", "4e", 0.0847, 0.6813, 0.0577], ["Zn", "4e", 0.4264, 0.0731, 0.7101], ["P", "4e", 0.0571, 0.089, 0.7421], ["P", "4e", 0.4541, 0.7041, 0.0731], ["O", "4e", 0.0057, 0.0506, 0.3077], ["O", "4e", 0.0438, 0.6326, 0.6295], ["O", "4e", 0.051, 0.1924, 0.6177], ["O", "4e", 0.2248, 0.0781, 0.8051], ["O", "4e", 0.2974, 0.6525, 0.0121], ["O", "4e", 0.4233, 0.1936, 0.5448], ["O", "4e", 0.4463, 0.6449, 0.6228], ["O", "4e", 0.4923, 0.1124, 0.2975]]}}, "notes_on_the_results": {"notes": ["Through its 8 O, Ba shares edges with 1 Ba, 2 Zn and 2 P, and corners with 4 Zn and 4 P. Through its 4 O, each Zn shares an edge with 1 Ba, and corners with 2 Ba and 4 P. Through its 4 O, P1 shares edges with 2 Ba, and corners with 1 Ba and 4 Zn. Through its 4 O, P2 shares corners with 3 Ba and 4 Zn.", "The relaxed crystal is itself among the listed phases, one from the Materials Project, and the Materials Project or the COD lists a sample in its space group.", "No moments survive from a start with parallel spins.", "The band gap is direct, at Γ. The valence bands are as high at the zone-boundary point k = (0, 0.5, 0), to within 0.01 eV. Here k is in the reciprocal axes of the conventional cell."]}, "run_times": {"relaxation_and_ground_state": ["The learned potential PET-MAD, first guess at the structure, which DFT may not use (52 atoms): 20 s on 4 vCPUs (AMD EPYC).", "r²SCAN single point, 2 runs (52 atoms): 23 s (16 k-points, spin-polarised) and 25 s (54 k-points) on 16 vCPUs (AMD EPYC).", "r²SCAN relaxation (52 atoms, 16 k-points, 5 steps): 25 s on 16 vCPUs (AMD EPYC).", "r²SCAN single point with band energies, 2 runs (52 atoms, 16 k-points): 24 s (bands at 19 k-points) and 49 s (bands at 60 k-points) on 16 vCPUs (AMD EPYC).", "Together these used 40 vCPU-minutes."]}}